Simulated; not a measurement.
{"formula": "Sr3Cu11", "space_group": "Immm", "property": "relaxed structure and formation energy", "method": {"name": "r²SCAN", "program": "dft", "known_error": "On alloys and other crystals with few anions or none in our tests, it missed measured formation enthalpies by 0.05 eV per atom and volumes by 1.5% on average. Its competing phases and elements may have used any of our builds. Put on one zero, their energies agreed within 0.13 meV per atom in nine of ten, but about one magnetic run in fifty ended in another state."}, "notes": ["The hull is built from a list of measured and predicted phases of these elements, in the same method. Most of those were relaxed by a learned potential and then loosely by DFT, which in a few left the potential's cell as it was.", "In our tests the cohesive energies of 22 transition metals missed by 0.4 eV per atom on average, and a compound carries its elements' errors in proportion.", "The states at the Fermi level are averaged over about 0.1 eV.", "A label such as Sr1 counts that element's sites, in the structure's order.", "The formation energy is relative to fcc Sr (ferromagnetic in r²SCAN, unlike the real metal; the moments lower that metal by about 8 meV per Sr atom) and fcc Cu.", "Our list of phases has no other structure of this formula, so none was compared."], "caution": "Some of these results are doubtful; see the notes after them.", "values": {"formation_energy_eV_per_atom": -0.016, "energy_above_hull_meV_per_atom": 40, "cohesive_energy_eV_per_atom": 3.46, "band_gap_eV": 0.0, "states_at_fermi_level_per_eV_per_atom": 0.34, "unenhanced_sommerfeld_coefficient_mJ_per_K2_per_mol_of_atoms": 0.8, "density_g_per_cm3": 6.33, "volume_Å3_per_atom": 18.02, "magnetic_order": "none", "dimensions_of_bonding": 3, "is_polar": false, "nearest_neighbours_Å": {"Cu–Cu": 2.42, "Sr–Cu": 2.93}, "neighbours": {"Sr1": "16 Cu (4 at 3.10, 4 at 3.46 and 8 at 3.77 Å) and 2 Sr at 3.76 Å", "Sr2": "14 Cu at 2.93 to 3.24 Å and 1 Sr at 3.76 Å", "Cu1": "8 Cu (4 at 2.51 and 4 at 3.03 Å) and 4 Sr at 3.14 Å", "Cu2": "8 Cu (4 at 2.42, 2 at 2.50 and 2 at 3.03 Å) and 4 Sr (2 at 3.24 and 2 at 3.46 Å)", "Cu3": "7 Cu at 2.42 to 2.55 Å and 3 Sr (1 at 3.10 and 2 at 3.18 Å)", "Cu4": "6 Cu at 2.46 to 2.61 Å and 5 Sr (1 at 2.93, 2 at 3.22 and 2 at 3.77 Å)"}, "lowest_mixture_of_other_formulas": [{"formula": "SrCu3", "space_group": "R-3m", "share_of_atoms": 0.8, "formation_energy_eV_per_atom": -0.062, "structure_is_from": "OQMD"}, {"formula": "SrCu13", "space_group": "Fm-3c", "share_of_atoms": 0.2, "formation_energy_eV_per_atom": -0.031, "structure_is_by_analogy": true}], "energy_above_that_mixture_meV_per_atom": 40}, "structure": {"cell": {"a": 4.127, "b": 9.978, "c": 12.256}, "sites": [["Sr", "2a", 0, 0, 0], ["Sr", "4i", 0, 0, 0.307], ["Cu", "2d", 0.5, 0, 0.5], ["Cu", "4h", 0, 0.2218, 0.5], ["Cu", "8l", 0, 0.2831, 0.1038], ["Cu", "8l", 0, 0.2938, 0.3044]], "relaxed_in": "r²SCAN", "before_relaxation": {"source": "a guess, made by putting other elements into a known structure and scaling its cell", "space_group": "Immm", "cell": {"a": 4.247, "b": 9.197, "c": 12.478}, "sites": [["Sr", "2a", 0, 0, 0], ["Sr", "4i", 0, 0, 0.3064], ["Cu", "2d", 0.5, 0, 0.5], ["Cu", "4h", 0, 0.1986, 0.5], ["Cu", "8l", 0, 0.2784, 0.1245], ["Cu", "8l", 0, 0.3607, 0.3283]]}}, "notes_on_the_results": {"notes": ["DFT reaches this structure both by itself and after a learned potential has taken the relaxation's first steps. No distortion of lower symmetry was looked for, except any that an order of spins or orbitals brings, so the crystal may be unstable against one.", "The crystal's relaxation moved far from the starting structure.", "The relaxed crystal is itself among the listed phases, one from Alexandria.", "No lower state came from starting with parallel spins."]}, "run_times": {"relaxation_and_ground_state": ["The learned potential PET-MAD, first guess at the structure, which DFT may not use (14 atoms): 11 s on 4 vCPUs (Intel Xeon).", "r²SCAN single point, 5 runs (14 atoms): from 13 s (40 k-points, spin-polarised) to 23 s (135 k-points, spin-polarised, light settings) on 4 vCPUs (AMD EPYC), summing to 81 s.", "r²SCAN single point (14 atoms, 375 k-points): 10 s on 16 vCPUs (AMD EPYC).", "r²SCAN relaxation, 4 runs (14 atoms): from 4 s (81 k-points, 2 steps) to 19 s (375 k-points, 5 steps) on 16 vCPUs, summing to 48 s.", "r²SCAN single point with band energies (14 atoms, 192 k-points, bands at 166 k-points): 15 s on 16 vCPUs (AMD EPYC).", "Together these used 26 vCPU-minutes."]}}